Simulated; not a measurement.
{"formula": "GdIr4B4", "space_group": "P4_2/n", "property": "Mössbauer parameters", "of": {"nucleus": "193Ir"}, "method": {"name": "r²SCAN", "program": "dft", "known_error": "These runs use the DFT code's usual PAW data, as the ground state did."}, "notes": ["The hyperfine field rests on the calculated magnetic order, leaves out its orbital and dipolar parts, which can be as large, and isn't given as a value. It has hardly been tested at this nucleus, and may be several times off.", "Spin–orbit coupling is left out, which can move the gradients at and beside Gd and Ir. In our tests it moved some heavy elements' by next to nothing, and Bi's in Bi₂Se₃ by over half.", "The gradients are those of the magnetic state, whose order, uneven filling of the orbitals or slight distortion can give a site a gradient or an asymmetry that the structure's symmetry forbids.", "Where the asymmetry is near 1, the signs and Vzz's axis say little.", "The remaining notes are on the crystal's structure and ground state.", "r²SCAN can choose the wrong magnetic order in a metal."], "caution": "The crystal's structure or ground state is in some doubt; see the notes after the results.", "structure": {"origin_choice": 2, "cell": {"a": 7.621, "c": 3.961}, "sites": [["Gd", "2a", 0.25, 0.25, 0.25], ["Ir", "8g", 0.0898, 0.6407, 0.1391], ["B", "8g", 0.0276, 0.9073, 0.1406]], "relaxed_in": "r²SCAN", "starting_structure": "a calculated one from the Materials Project"}, "values": {"sites": {"Ir": {"isomer_shift_mm_per_s": 0.11, "quadrupole_splitting_mm_per_s": 2.0, "Vzz_1e21_V_per_m2": 11.4, "asymmetry": 0.95, "Vzz_axis": "at 58° to its shortest bond (to B)", "contact_hyperfine_field_T": null}}}, "ground_state": {"method": "r²SCAN", "program": "dft", "energy_above_hull_meV_per_atom": 0, "magnetic_order": "antiferromagnetic", "kind_of_order_is_decided_in_this_method": false}, "notes_on_the_results": {"notes": ["The parameters are for atoms at rest. Velocities are for the γ ray of 73 keV. The splitting has the sign of eQVzz, for the ground level's tabulated quadrupole moment Q of +751 mb (Stone, IAEA, INDC(NDS)-0833, 2021).", "At Ir the calculation gives a contact hyperfine field of size 3.4 T.", "By Löwdin's projections in the DFT code, Ir's d orbitals hold 7.84 electrons, and dxy + dx²−y² − (dxz + dyz)/2 − dz² is −0.18, with z along the axis of Vzz. These counts move charge from anions to cations, so they compare only between sites with like neighbours, and to about 0.03 electron. A positive imbalance makes Vzz more positive, but uneven p orbitals, which aren't counted, often outweigh it.", "The isomer shift is against Ir metal, from the density at the nucleus by a straight line that is fitted to the measured shifts of 7 sites. So few sites make the known error itself unsure, and five of them are complex ions, which we calculated in salts of our own choice.", "The remaining notes are on the crystal's structure and ground state.", "The magnetic order is undecided, since the lowest states are too close to rank with confidence."]}, "run_times": {"this_property": ["r²SCAN single point with electric field gradients (36 atoms, 256 k-points, spin-polarised): 84 s on 16 vCPUs (Intel Xeon).", "r²SCAN single point with electric field gradients on a coarser k-mesh as a check (36 atoms, 108 k-points, spin-polarised): 53 s on 16 vCPUs (Intel Xeon).", "r²SCAN single point (36 atoms, 256 k-points, spin-polarised): 2.8 min on 16 vCPUs (AMD EPYC).", "Together these used 82 vCPU-minutes."]}}